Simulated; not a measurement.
{"formula": "Pd5Cu6Zn", "space_group": "Immm", "property": "orbital make-up of the electronic states", "method": {"name": "r²SCAN, with Löwdin's projections of the states", "program": "our DFT code", "known_error": "In our tests on 61 crystals, our DFT code and VASP agreed within 0.05 eV on a centre and 1 point on a share nine times in ten, but another choice of orbitals often changes a share by 10 to 60% of itself, and typically moves a centre by 0.1 eV, or by 0.3 for an early metal's d and 0.7 for a metal's p."}, "notes": ["Our DFT code projects the states on free atoms' orbitals, made orthogonal by Löwdin's method, and our own script averages over energy, so counts and shares are approximate.", "A shell's centre is the mean energy of the middle 80% of its filled states, over all its element's atoms, and its marks are the means around their 10% and 90% points. Its count includes its share of the bonds, so a formally empty shell has one too.", "In our tests against measurement (in arXiv:1505.05245 and arXiv:2007.11150), r²SCAN put the d states of Zn and Cd 1.6 to 3.2 eV too high.", "Energies are from the Fermi level, and states are counted down to −12 eV, or −17 for Zn 3d. A shell may have gaps between its marks, so its centre is a mean and needn't be a level. Weight in a distant band can pull a mark far out, and the centre too.", "Densities of states are of both spins, and are converged to about 5%, except beside narrow peaks and in dips. Those at the Fermi level are averaged over about 0.1 eV, so beside a steep edge they take in its tail."], "caution": "Some of these results are doubtful; see the notes after them.", "structure": {"cell": {"a": 3.862, "b": 7.059, "c": 11.559}, "sites": [["Pd", "2a", 0, 0, 0], ["Pd", "4i", 0, 0, 0.3436], ["Pd", "4j", 0.5, 0, 0.1708], ["Cu", "4h", 0, 0.2571, 0.5], ["Cu", "8l", 0, 0.2472, 0.1669], ["Zn", "2d", 0.5, 0, 0.5]], "relaxed_in": "r²SCAN", "starting_structure": "a calculated one from the Alexandria database"}, "values": {"filled_shells": {"Pd 4d": {"electrons_per_atom": 9.5, "centre_eV": -2.74, "lower_mark_eV": -4.7, "upper_mark_eV": -0.8}, "Cu 3d": {"electrons_per_atom": 9.8, "centre_eV": -2.34, "lower_mark_eV": -4.0, "upper_mark_eV": -1.0}, "Zn 3d": {"electrons_per_atom": 10.0, "centre_eV": -7.28, "lower_mark_eV": -7.4, "upper_mark_eV": -6.7}}, "states_at_the_fermi_level_per_eV_per_atom": 0.31, "mean_states_per_eV_per_atom_in_ranges_from_the_fermi_level": {"−1.5 to 0 eV": 1.54, "−0.3 to 0 eV": 0.45, "0 to 0.3 eV": 0.28, "0 to 1.5 eV": 0.25}, "shares_at_the_fermi_level_percent": {"Pd 4d": 30, "Cu 3d": 23, "the rest": 46}, "states_at_the_fermi_level_per_eV_per_atom_of_its_element": {"Pd 4d": 0.22, "Cu 3d": 0.14, "Zn 3d": 0.004}}, "ground_state": {"method": "r²SCAN", "program": "our DFT code", "energy_above_hull_meV_per_atom": 52, "magnetic_order": "none"}, "notes_on_the_results": {"notes": ["Within 1.5 eV of the Fermi level the density of states, per eV and atom and averaged over about 0.1 eV, is highest (2.57) at −1.45 eV. Within 1.5 eV of the Fermi level it is lowest (0.21) at +1.10 eV.", "The rest of the states lies in shells that aren't named, such as most elements' outer s, or in no orbital, as between the atoms. At the Fermi level it is so large that the named shells are a poor description. Most metals' empty p shells aren't projected on, so their neighbours' counts and shares take in part of that weight."]}, "run_times": {"this_property": ["Our DFT code, r²SCAN single point with density of states (12 atoms, 11×11×11 k-mesh, 19×19×19 k-mesh for the density of states): 2.5 min on 16 vCPUs (Intel Xeon)."]}}